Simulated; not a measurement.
{"material": "La₀.₅Y₀.₅Sc₀.₇₅In₀.₂₅O₃/BaSnO₃ on La₀.₅Y₀.₅Sc₀.₇₅In₀.₂₅O₃(001)", "family": "junctions of perovskite oxides", "design": {"substrate": "La0.5Y0.5Sc0.75In0.25O3", "face": "001", "first": "La0.5Y0.5Sc0.75In0.25O3", "second": "BaSnO3"}, "junction": "La₀.₅Y₀.₅Sc₀.₇₅In₀.₂₅O₃/BaSnO₃ on La₀.₅Y₀.₅Sc₀.₇₅In₀.₂₅O₃(001)", "structure": "perovskite", "substrate": "La₀.₅Y₀.₅Sc₀.₇₅In₀.₂₅O₃", "face": "(001)", "method": {"program": "dft", "version": "0.2.0 for most permittivities and relaxations of superlattices", "settings": "PAW at 520 eV. Each layer is relaxed in r²SCAN as a strained bulk crystal. Its band edges are those of a dielectric-dependent hybrid, which is PBE0 with its share of exact exchange set once to the inverse of the layer's electronic permittivity in r²SCAN. r²SCAN adds the shifts from a finer k-mesh and from spin–orbit coupling. The potentials at the atoms of an r²SCAN superlattice line up the two layers, whose middles are held while the interfaces relax, and the barriers are the mean of its two interfaces'."}, "check_against_measurements": {"summary": "The barrier for holes was compared with five measured junctions (Schafranek et al., 2011; Treske et al., 2015; Baniecki et al., 2017; Kim et al., 2019; Hoffmann et al., 2026), which are too few for a verdict. Two of the five are photoemission values that their authors think 0.3 and 0.4 eV too small, and two more junctions were left out since laboratories disagree. Its mean error was 0.58 eV in a value, more than the measured values' mean size of 0.34 eV, and 0.43 eV in a change between two junctions, which beats predicting no change (0.73 eV) only through one of the five. Two barriers calculated as 1.1 eV were measured as 0.16 and 0.30 eV, and one calculated as −0.54 eV as 0.15 eV. HSE06, which hadn't been chosen beforehand, did better on the same five, with 0.37 eV in a value and 0.16 eV in a change. The barrier for electrons did worse than predicting no change, with a mean error of 1.2 eV on six junctions, whose values were derived from valence offsets and gaps, or from tunnelling fits that their authors call underestimates (Kim et al., 2017 and 2019; Cho et al., 2021). Alloys and the gaps are unchecked.", "properties": {"barrier for holes": {"bar": "missed, with too few cases, an error in a change of 0.43 eV, against a bar of 0.35 and 0.73 for predicting no change, and an error in a value of 0.58 eV, against a bar of 0.17", "least_change_taken_as_resolved": "0.75 eV"}}, "failed": {"barrier for electrons": "an error in a change of 0.83 eV, against a bar of 0.13 and 0.27 for predicting no change"}}, "warnings": "An alloy is one small ordered cell, the interfaces are undoped, and the atoms don't vibrate. Whether a layer could be grown, or would relax its strain, separate or take another structure, is untested. Each bulk layer keeps a centre of inversion, so a ferroelectric is calculated unpolarised. The superlattice's free planes can polarise. In five junctions with a titanate, barring their moves in the plane changed the r²SCAN line-up by up to 0.05 eV. Relaxed in the DFT code's r²SCAN, eleven alloys' lattice constants lay from 0.1% below to 0.8% above the interpolated ones, so an alloy's strains can be out by that much. Two B cations in equal amounts are in rock-salt order, whose gap may be far from a random alloy's. The layers share an AO plane at one interface and a BO₂ plane at the other, and the barriers are the mean of the two. Those planes leave no charge even where the cations' valences differ, so any electron gas is left out.", "definitions": "The barrier for electrons is the second layer's conduction edge less the first's, and that for holes is the first's valence edge less the second's. Of the four methods, the last is the result, and the only one that the check against measurements speaks of. The substrate only sets the lattice in the plane. Strain is positive under tension, against a lattice that in an alloy is interpolated linearly between calculated ones.", "barriers_from_the_first_layer_into_the_second_eV": {"r²SCAN": {"electrons": -3.146, "holes": 0.516}, "HSE06": {"electrons": -3.602, "holes": 0.644}, "dielectric-dependent hybrid": {"electrons": -3.577, "holes": 0.7}, "that hybrid with spin–orbit coupling": {"electrons": -3.576, "holes": 0.704}}, "calculated_alignment": "staggered (type II)", "layers": [{"material": "La₀.₅Y₀.₅Sc₀.₇₅In₀.₂₅O₃", "is_an_ordered_model_of_an_alloy": true, "strains_along_the_cell_vectors_in_the_plane_percent": [0.0, 0.0], "principal_strains_in_the_plane_percent": [-0.0, -0.0], "strain_along_the_growth_percent": 0.4, "mean_bonds_A": {"In–O": 2.157, "Sc–O": 2.109}, "mean_B_O_B_angles_degrees": {"in the plane": 144.0, "across the plane": 141.1}, "electronic_permittivity_r2scan": 4.44, "share_of_exact_exchange": 0.225, "orbitals_of_the_edges_r2scan": {"valence": {"O 2p": 0.951, "In 4d": 0.015, "La 5p": 0.011, "La 5d": 0.011}, "conduction": {"O 2p": 0.051, "Sc 3d": 0.642, "La 5d": 0.078, "La 4f": 0.206, "Y 4d": 0.021}}, "gap_eV": {"r²SCAN": 4.735, "HSE06": 6.019, "dielectric-dependent hybrid": 6.515, "that hybrid with spin–orbit coupling": 6.516}, "structure_before_relaxing_A": {"symbols": ["O", "O", "O", "O", "O", "O", "O", "O", "O", "O", "O", "O", "In", "Sc", "Sc", "Sc", "La", "Y", "La", "Y"], "cell": [[5.679, 0.0, 0.0], [0.0, 5.679, 0.0], [0.0, 0.0, 8.032]], "positions": [[1.277775, 1.561725, -0.200783], [4.117275, 1.277775, 0.200783], [1.561725, 4.401225, -0.200783], [4.401225, 4.117275, 0.200783], [0.283974, 0.0, 2.008], [2.555526, 2.8395, 2.008], [1.277775, 1.561725, 4.216783], [4.117275, 1.277775, 3.815217], [1.561725, 4.401225, 4.216783], [4.401225, 4.117275, 3.815217], [-0.283974, 0.0, 6.024], [3.123474, 2.8395, 6.024], [0.0, 0.0, 0.0], [2.8395, 2.8395, 0.0], [0.0, 0.0, 4.016], [2.8395, 2.8395, 4.016], [2.8395, 0.0, 2.008], [0.0, 2.8395, 2.008], [2.8395, 0.0, 6.024], [0.0, 2.8395, 6.024]]}, "structure_after_relaxing_A": {"symbols": ["O", "O", "O", "O", "O", "O", "O", "O", "O", "O", "O", "O", "In", "Sc", "Sc", "Sc", "La", "Y", "La", "Y"], "cell": [[5.679, 0.0, 0.0], [0.0, 5.679, 0.0], [-0.036585, 0.015502, 8.063824]], "positions": [[1.08674, 1.785119, 7.507021], [3.939204, 1.153619, 0.469595], [1.703211, 4.540883, 7.594229], [4.555674, 3.909383, 0.556803], [0.571536, 0.348107, 2.05541], [2.103309, 3.025711, 2.018813], [1.090302, 1.747744, 4.54497], [3.967813, 1.154883, 3.596921], [1.674601, 4.539619, 4.466902], [4.552112, 3.946758, 3.518854], [5.070878, -0.332605, 6.008413], [3.539105, 2.668791, 6.045011], [0.0, -0.0, -0.0], [2.8395, 2.8395, -0.0], [-0.018293, 0.007751, 4.031912], [2.821207, 2.847251, 4.031912], [2.883859, -0.2675, 2.028904], [-0.101083, 2.557262, 2.047084], [2.758556, 0.283002, 6.03492], [0.064497, 3.13724, 6.016739]]}}, {"material": "BaSnO₃", "is_an_ordered_model_of_an_alloy": false, "strains_along_the_cell_vectors_in_the_plane_percent": [-2.79, -2.79], "principal_strains_in_the_plane_percent": [-2.79, -2.79], "strain_along_the_growth_percent": 2.16, "mean_bonds_A": {"Sn–O": 2.046}, "mean_B_O_B_angles_degrees": {"in the plane": 171.2, "across the plane": 179.9}, "electronic_permittivity_r2scan": 4.25, "share_of_exact_exchange": 0.235, "orbitals_of_the_edges_r2scan": {"valence": {"O 2p": 0.995}, "conduction": {"O 2s": 0.258, "O 2p": 0.057, "Sn 5s": 0.631, "Ba 5s": 0.008, "Ba 6s": 0.046}}, "gap_eV": {"r²SCAN": 2.105, "HSE06": 3.061, "dielectric-dependent hybrid": 3.637, "that hybrid with spin–orbit coupling": 3.644}, "structure_before_relaxing_A": {"symbols": ["O", "O", "O", "O", "O", "O", "O", "O", "O", "O", "O", "O", "Sn", "Sn", "Sn", "Sn", "Ba", "Ba", "Ba", "Ba"], "cell": [[5.679, 0.0, 0.0], [0.0, 5.679, 0.0], [0.0, 0.0, 8.403477]], "positions": [[1.277775, 1.561725, -0.210083], [4.117275, 1.277775, 0.210083], [1.561725, 4.401225, -0.210083], [4.401225, 4.117275, 0.210083], [0.283956, 0.0, 2.100869], [2.555544, 2.8395, 2.100869], [1.561725, 1.277775, 4.411821], [4.401225, 1.561725, 3.991656], [1.277775, 4.117275, 4.411821], [4.117275, 4.401225, 3.991656], [-0.283956, 0.0, 6.302608], [3.123456, 2.8395, 6.302608], [0.0, 0.0, 0.0], [2.8395, 2.8395, 0.0], [0.0, 0.0, 4.201738], [2.8395, 2.8395, 4.201738], [2.8395, 0.0, 2.100869], [0.0, 2.8395, 2.100869], [2.8395, 0.0, 6.302608], [0.0, 2.8395, 6.302608]]}, "structure_after_relaxing_A": {"symbols": ["O", "O", "O", "O", "O", "O", "O", "O", "O", "O", "O", "O", "Sn", "Sn", "Sn", "Sn", "Ba", "Ba", "Ba", "Ba"], "cell": [[5.679, 0.0, 0.0], [0.0, 5.679, 0.0], [0.0, -0.000738, 8.440295]], "positions": [[1.309951, 1.528813, 8.439087], [4.149451, 1.309948, 0.001208], [1.529549, 4.368313, 8.439087], [4.369049, 4.149448, 0.001208], [0.001916, -0.000185, 2.110074], [2.837584, 2.839315, 2.110074], [1.529549, 1.309579, 4.221356], [4.369049, 1.529182, 4.218939], [1.309951, 4.149079, 4.221356], [4.149451, 4.368682, 4.218939], [5.677084, -0.000554, 6.330222], [2.841416, 2.838946, 6.330222], [-0.0, -0.0, -0.0], [2.8395, 2.8395, -0.0], [0.0, -0.000369, 4.220148], [2.8395, 2.839131, 4.220148], [2.83993, -0.000185, 2.110074], [-0.00043, 2.839315, 2.110074], [2.83907, -0.000554, 6.330222], [0.00043, 2.838946, 6.330222]]}}], "superlattice": {"thicknesses_A": {"BaSnO₃": 23.2, "La₀.₅Y₀.₅Sc₀.₇₅In₀.₂₅O₃": 26.2}, "atoms_held": [1, 3, 6, 8, 11, 14, 17, 20, 23, 26, 29, 31, 34, 36, 39, 42, 45, 48, 51, 53, 56, 59, 63, 66, 70, 73, 76, 79, 82, 85, 89, 92, 95, 98, 102, 105, 108, 111, 115, 118], "structure_before_relaxing_A": {"symbols": ["O", "O", "O", "O", "O", "O", "O", "O", "O", "O", "O", "O", "O", "O", "O", "O", "O", "O", "O", "O", "O", "O", "O", "O", "O", "O", "O", "O", "O", "O", "O", "O", "O", "Sn", "Sn", "Sn", "Sn", "Sn", "Sn", "Sn", "Sn", "Sn", "Sn", "Sn", "Ba", "Ba", "Ba", "Ba", "Ba", "Ba", "Ba", "Ba", "Ba", "Ba", "Ba", "O", "O", "O", "O", "O", "O", "O", "O", "O", "O", "O", "O", "O", "O", "O", "O", "O", "O", "O", "O", "O", "O", "O", "O", "O", "O", "O", "O", "O", "O", "O", "O", "O", "O", "O", "O", "O", "O", "O", "In", "In", "In", "Sc", "Sc", "Sc", "Sc", "Sc", "Sc", "Sc", "Sc", "Sc", "Sc", "La", "La", "La", "Y", "Y", "Y", "La", "La", "La", "La", "Y", "Y", "Y"], "cell": [[5.679, 0.0, 0.0], [0.0, 5.679, 0.0], [-0.118901, 0.048352, 49.418239]], "positions": [[1.19105, 1.577903, 49.417031], [1.309951, 1.528813, 8.439087], [1.309951, 1.528075, 16.879382], [4.149451, 1.30921, 8.441503], [4.149451, 1.308472, 16.881798], [1.410648, 4.417403, 49.417031], [1.529549, 4.368313, 8.439087], [1.529549, 4.367575, 16.879382], [4.369049, 4.14871, 8.441503], [4.369049, 4.147972, 16.881798], [0.001916, 5.678815, 2.110074], [0.001916, 5.678077, 10.550369], [0.001916, 5.677339, 18.990664], [2.837584, 2.839315, 2.110074], [2.837584, 2.838577, 10.550369], [2.837584, 2.837839, 18.990664], [1.529549, 1.309579, 4.221356], [1.529549, 1.308841, 12.661651], [1.529549, 1.308103, 21.101946], [4.369049, 1.529182, 4.218939], [4.369049, 1.528444, 12.659234], [4.369049, 1.527706, 21.099529], [1.309951, 4.149079, 4.221356], [1.309951, 4.148341, 12.661651], [1.309951, 4.147603, 21.101946], [4.149451, 4.368682, 4.218939], [4.149451, 4.367944, 12.659234], [4.149451, 4.367206, 21.099529], [-0.001916, 5.678446, 6.330222], [-0.001916, 5.677708, 14.770517], [2.841416, 2.838946, 6.330222], [2.841416, 2.838208, 14.770517], [2.841416, 2.83747, 23.210812], [0.0, 0.0, -0.0], [0.0, 5.678262, 8.440295], [0.0, 5.677524, 16.88059], [2.8395, 2.838762, 8.440295], [2.8395, 2.838024, 16.88059], [0.0, 5.678631, 4.220148], [0.0, 5.677893, 12.660443], [0.0, 5.677155, 21.100738], [2.8395, 2.839131, 4.220148], [2.8395, 2.838393, 12.660443], [2.8395, 2.837655, 21.100738], [2.83993, 5.678815, 2.110074], [2.83993, 5.678077, 10.550369], [2.83993, 5.677339, 18.990664], [-0.00043, 2.839315, 2.110074], [-0.00043, 2.838577, 10.550369], [-0.00043, 2.837839, 18.990664], [2.83907, 5.678446, 6.330222], [2.83907, 5.677708, 14.770517], [0.00043, 2.838946, 6.330222], [0.00043, 2.838208, 14.770517], [0.00043, 2.83747, 23.210812], [1.114179, 1.771463, 24.669964], [1.077594, 1.786965, 32.733788], [1.041009, 1.802467, 40.797612], [3.930058, 1.155465, 25.696362], [3.893473, 1.170967, 33.760186], [3.856888, 1.186469, 41.82401], [3.939204, 1.153619, 0.469595], [1.73065, 4.527227, 24.757172], [1.694065, 4.542729, 32.820996], [1.65748, 4.558231, 40.88482], [4.546528, 3.911229, 25.78357], [4.509943, 3.926731, 33.847394], [4.473358, 3.942233, 41.911218], [4.555674, 3.909383, 0.556803], [0.56239, 0.349953, 27.282177], [0.525805, 0.365455, 35.346001], [0.48922, 0.380957, 43.409825], [2.094163, 3.027557, 27.24558], [2.057578, 3.043059, 35.309404], [2.020993, 3.058561, 43.373228], [1.081156, 1.74959, 29.771737], [1.044571, 1.765092, 37.835561], [1.007986, 1.780594, 45.899385], [3.958667, 1.156729, 28.823688], [3.922082, 1.172231, 36.887512], [3.885497, 1.187733, 44.951336], [1.665455, 4.541465, 29.693669], [1.62887, 4.556967, 37.757493], [1.592285, 4.572469, 45.821317], [4.542966, 3.948604, 28.745621], [4.506381, 3.964106, 36.809445], [4.469796, 3.979608, 44.873269], [5.098317, 5.332739, 23.171356], [5.061732, 5.348241, 31.23518], [5.025147, 5.363743, 39.299004], [4.988562, 5.379245, 47.362828], [3.529959, 2.670637, 31.271778], [3.493374, 2.686139, 39.335602], [3.456789, 2.701641, 47.399426], [-0.009146, 5.680846, 25.226767], [-0.045731, 5.696348, 33.290591], [-0.082316, 5.71185, 41.354415], [2.830354, 2.841346, 25.226767], [2.793769, 2.856848, 33.290591], [2.757184, 2.87235, 41.354415], [2.8395, 2.8395, 0.0], [-0.027439, 5.688597, 29.258679], [-0.064024, 5.704099, 37.322503], [-0.100609, 5.719601, 45.386327], [2.812061, 2.849097, 29.258679], [2.775476, 2.864599, 37.322503], [2.738891, 2.880101, 45.386327], [2.874713, 5.413346, 27.255671], [2.838128, 5.428848, 35.319495], [2.801543, 5.44435, 43.383319], [5.568771, 2.559108, 27.273851], [5.532186, 2.57461, 35.337675], [5.495601, 2.590112, 43.401499], [2.785995, 0.269346, 23.197863], [2.74941, 0.284848, 31.261687], [2.712825, 0.30035, 39.325511], [2.67624, 0.315852, 47.389335], [0.055351, 3.139086, 31.243506], [0.018766, 3.154588, 39.30733], [-0.017819, 3.17009, 47.371154]]}, "structure_after_relaxing_A": {"symbols": ["O", "O", "O", "O", "O", "O", "O", "O", "O", "O", "O", "O", "O", "O", "O", "O", "O", "O", "O", "O", "O", "O", "O", "O", "O", "O", "O", "O", "O", "O", "O", "O", "O", "Sn", "Sn", "Sn", "Sn", "Sn", "Sn", "Sn", "Sn", "Sn", "Sn", "Sn", "Ba", "Ba", "Ba", "Ba", "Ba", "Ba", "Ba", "Ba", "Ba", "Ba", "Ba", "O", "O", "O", "O", "O", "O", "O", "O", "O", "O", "O", "O", "O", "O", "O", "O", "O", "O", "O", "O", "O", "O", "O", "O", "O", "O", "O", "O", "O", "O", "O", "O", "O", "O", "O", "O", "O", "O", "O", "In", "In", "In", "Sc", "Sc", "Sc", "Sc", "Sc", "Sc", "Sc", "Sc", "Sc", "Sc", "La", "La", "La", "Y", "Y", "Y", "La", "La", "La", "La", "Y", "Y", "Y"], "cell": [[5.679, 0.0, 0.0], [0.0, 5.679, 0.0], [-0.118901, 0.048352, 49.418239]], "positions": [[1.006342, 1.720291, 48.980975], [1.309951, 1.528813, 8.439087], [1.304852, 1.523774, 16.86454], [4.149451, 1.30921, 8.441503], [4.151748, 1.324023, 16.89452], [1.483234, 4.533104, 49.040669], [1.529549, 4.368313, 8.439087], [1.512467, 4.363623, 16.843336], [4.369049, 4.14871, 8.441503], [4.346818, 4.160987, 16.888125], [0.148748, 5.696289, 2.08756], [0.001916, 5.678077, 10.550369], [0.02904, 5.654908, 18.975697], [2.734466, 2.83717, 2.123799], [2.837584, 2.838577, 10.550369], [2.762994, 2.849842, 18.97946], [1.528045, 1.301579, 4.285642], [1.529549, 1.308841, 12.661651], [1.60058, 1.192991, 21.21743], [4.35668, 1.486669, 4.176146], [4.369049, 1.528444, 12.659234], [4.415669, 1.601558, 20.940805], [1.325549, 4.150083, 4.277042], [1.309951, 4.148341, 12.661651], [1.222982, 4.091576, 21.161217], [4.190795, 4.33192, 4.174779], [4.149451, 4.367944, 12.659234], [3.980048, 4.493724, 21.092618], [-0.02241, 5.672461, 6.337878], [-0.001916, 5.677708, 14.770517], [2.871161, 2.835072, 6.327242], [2.841416, 2.838208, 14.770517], [2.966037, 2.665699, 23.132629], [-0.034448, 0.019322, -0.01656], [-0.0, 5.678262, 8.440295], [-0.007472, 5.678479, 16.867809], [2.8395, 2.838762, 8.440295], [2.824744, 2.84163, 16.870334], [0.019425, 5.666896, 4.228132], [-0.0, 5.677893, 12.660443], [-0.042891, 5.675285, 21.073141], [2.838535, 2.824456, 4.206267], [2.8395, 2.838393, 12.660443], [2.82068, 2.840283, 21.085785], [2.860925, 5.640541, 2.154978], [2.83993, 5.678077, 10.550369], [2.820177, 5.690018, 18.967799], [0.006281, 2.809313, 2.130214], [-0.00043, 2.838577, 10.550369], [-0.018459, 2.847156, 18.948157], [2.846117, 5.66682, 6.331159], [2.83907, 5.677708, 14.770517], [0.003116, 2.82887, 6.327957], [0.00043, 2.838208, 14.770517], [-0.02243, 2.864089, 23.226033], [1.092867, 1.753079, 25.161913], [1.077594, 1.786965, 32.733788], [1.043353, 1.805357, 40.789961], [3.903195, 1.068358, 25.447171], [3.893473, 1.170967, 33.760186], [3.864963, 1.215065, 41.846442], [3.9633, 1.110611, 0.128276], [1.872281, 4.621062, 24.868888], [1.694065, 4.542729, 32.820996], [1.648049, 4.566195, 40.887899], [4.577091, 3.859783, 25.748018], [4.509943, 3.926731, 33.847394], [4.452897, 3.969311, 41.930525], [4.572579, 3.974669, 0.111402], [0.544406, 0.273856, 27.346474], [0.525805, 0.365455, 35.346001], [0.482625, 0.407827, 43.410866], [2.175433, 3.067049, 27.298422], [2.057578, 3.043059, 35.309404], [1.994196, 3.068278, 43.369085], [1.103288, 1.74872, 29.754466], [1.044571, 1.765092, 37.835561], [0.96729, 1.816532, 45.941848], [3.969509, 1.147649, 28.807373], [3.922082, 1.172231, 36.887512], [3.85981, 1.194554, 44.975204], [1.676311, 4.524755, 29.738184], [1.62887, 4.556967, 37.757493], [1.61423, 4.628562, 45.782501], [4.586441, 3.931403, 28.757876], [4.506381, 3.964106, 36.809445], [4.463338, 3.991916, 44.912573], [5.354097, 5.687109, 23.115135], [5.055925, 5.34438, 31.251844], [5.025147, 5.363743, 39.299004], [5.077748, 5.459247, 47.367153], [3.554747, 2.663525, 31.284535], [3.493374, 2.686139, 39.335602], [3.34951, 2.746925, 47.361378], [0.040953, 5.604786, 25.288711], [-0.045731, 5.696348, 33.290591], [-0.088184, 5.725878, 41.354445], [2.777796, 2.801421, 25.295124], [2.793769, 2.856848, 33.290591], [2.745415, 2.881261, 41.354137], [2.903535, 2.865699, 6.7e-05], [-0.023507, 5.670914, 29.287798], [-0.064024, 5.704099, 37.322503], [-0.092465, 5.74229, 45.372964], [2.872306, 2.863305, 29.286852], [2.775476, 2.864599, 37.322503], [2.683162, 2.89096, 45.379777], [2.898018, 5.433182, 27.225232], [2.838128, 5.428848, 35.319495], [2.79573, 5.454496, 43.392775], [5.692517, 2.526841, 27.280327], [5.532186, 2.57461, 35.337675], [5.463026, 2.609968, 43.412517], [2.884417, 0.130822, 23.201542], [2.751515, 0.2888, 31.267548], [2.712825, 0.30035, 39.325511], [2.679872, 0.308194, 47.395762], [0.08414, 3.141601, 31.232949], [0.018766, 3.154588, 39.30733], [-0.124301, 3.176599, 47.431049]]}}, "run_times": ["r²SCAN relaxation of a strained layer in the DFT code, 4 runs (20 atoms): 53 to 139 s each on 16 vCPUs (Intel Xeon).", "r²SCAN bands and permittivity of a strained layer in the DFT code, 2 runs (20 atoms): 72 to 163 s each on 16 vCPUs (AMD EPYC).", "r²SCAN, HSE06, dielectric-dependent hybrid and spin–orbit levels of a strained layer in the DFT code, 2 runs (20 atoms): 284 to 458 s each on 16 vCPUs (Intel Xeon).", "r²SCAN relaxation of the superlattice (120 atoms): 308 s on 16 vCPUs (Intel Xeon)."]}